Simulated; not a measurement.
{"material": "In₀.₁₂₅Ga₀.₈₇₅N/Al₀.₅Ga₀.₅N on GaN(0001)", "family": "junctions of wurtzite nitrides and oxides", "design": {"substrate": "GaN", "face": "0001", "first": "In0.125Ga0.875N", "second": "Al0.5Ga0.5N"}, "junction": "In₀.₁₂₅Ga₀.₈₇₅N/Al₀.₅Ga₀.₅N on GaN(0001)", "substrate": "GaN", "face": "0001", "method": "VASP. Each layer is strained to the substrate's lattice and relaxed in r²SCAN+rVV10. Its band edges are HSE06's, plus the shift that spin–orbit coupling gives the valence edge in r²SCAN. A superlattice of the two, relaxed in r²SCAN, lines them up. An alloy's conduction edge is the centre of its lowest unfolded valley.", "check_against_measurements": {"summary": "Against ten measured wurtzite junctions, all with GaN or ZnO as one side, changes in the barrier for holes were worse than predicting none. That comes from ScAlN on GaN, which missed a second-hand value (Jin et al., 2020, as quoted by Lonergan et al., 2026) by 0.79 eV. Our DFT code gives the same barrier within 0.01, and the cause is unchecked. Scandium was left out of these rules after that was seen. The other nine missed by 0.07 on average, where their measured barriers average only 0.11 and none is over 0.25, so they miss the bar too. Of four barriers for electrons, two came out at about half the measured value, and one at over twice it. Larger barriers are unchecked, and the gaps weren't scored.", "properties": {"barrier for electrons": {"bar": "missed, with only four measured junctions against the six needed, which were 0.18 eV off on barriers that average 0.33", "least_change_taken_as_resolved": "0.35 eV"}, "barrier for holes": {"bar": "missed, with an error in a change of 0.25 eV, or 0.09 without one junction with scandium, where predicting no change has 0.17 and the bar is half of that", "least_change_taken_as_resolved": "0.35 eV"}}, "failed": {"barrier for holes, counting one junction with scandium, which was then left out of the family": "an error in a change of 0.25 eV, against a bar of 0.09 and 0.17 for predicting no change"}}, "limits": "The atoms are at rest and the interfaces abrupt. Each layer is taken as coherent and uniform, whether or not it could be grown so. This method's gaps are mostly too small, by up to about 0.3 eV in cubic III–V compounds, 0.5 in cubic II–VI ones and 0.9 in ZnO, so it can close a narrow gap that is really open. On this polar face the layers' polarisation gives them fields. The barriers are the steps at the interfaces, without those. An alloy's small cell can split its top valence bands without any strain, which lifts its valence edge. The small cell also mixes the valleys, so the conduction edge can lie 0.3 eV above the cell's lowest level, and is then uncertain by about 0.1. The line-up is the mean over two cuts of the alloy's cell, of which the first is shown.", "definition": "A barrier is the step in energy that a carrier meets in passing from the first layer into the second, as the mean of the superlattice's two interfaces. For electrons it is the second layer's conduction edge less the first's, and for holes the first layer's valence edge less the second's.", "barriers_eV": {"HSE06": {"electrons": 0.907, "holes": 0.484}, "HSE06 with spin–orbit coupling": {"electrons": 0.907, "holes": 0.468}}, "alignment_as_calculated": "of type I, with both carriers in the first layer", "fields_along_0001_in_the_superlattices_layers_MV_per_cm": [-3.3, 3.6], "first_layer": {"material": "In0.125Ga0.875N", "cell": "one special quasirandom structure of 32 atoms", "unstrained_a_by_Vegards_law_A": 3.227, "mean_strain_in_plane_percent": -1.39, "strain_along_growth_axis_percent": 0.8, "mean_tensile_stress_in_plane_GPa": -6.1, "mean_bond_lengths_A": {"Ga–N": 1.944, "In–N": 2.089}, "band_gap_eV": {"HSE06": 2.729, "HSE06 with spin–orbit coupling": 2.746}, "HSE06_valleys_above_conduction_edge_eV": {"Γ": [0.0], "U": [2.35, 2.32, 2.35], "K": [3.23], "M": [3.54, 3.53, 3.54]}, "r2SCAN_splitting_of_top_two_valence_bands_by_strain_and_the_cells_low_symmetry_eV": 0.017, "structure_before_relaxing": {"cell_A": [[6.364, 0.0, 0.0], [-3.182, 5.511, 0.0], [0.0, 0.0, 10.585]], "symbols": ["In", "N", "Ga", "N", "Ga", "N", "Ga", "N", "Ga", "N", "In", "N", "Ga", "N", "Ga", "N", "Ga", "N", "Ga", "N", "Ga", "N", "Ga", "N", "Ga", "N", "Ga", "N", "Ga", "N", "Ga", "N"], "positions_A": [[0.0, 1.837, 1.323], [0.0, 1.837, 3.308], [1.591, 0.919, 3.969], [1.591, 0.919, 0.662], [0.0, 1.837, 6.616], [0.0, 1.837, 8.6], [1.591, 0.919, 9.262], [1.591, 0.919, 5.954], [-1.591, 4.593, 1.323], [-1.591, 4.593, 3.308], [0.0, 3.674, 3.969], [0.0, 3.674, 0.662], [-1.591, 4.593, 6.616], [-1.591, 4.593, 8.6], [0.0, 3.674, 9.262], [0.0, 3.674, 5.954], [3.182, 1.837, 1.323], [3.182, 1.837, 3.308], [4.773, 0.919, 3.969], [4.773, 0.919, 0.662], [3.182, 1.837, 6.616], [3.182, 1.837, 8.6], [4.773, 0.919, 9.262], [4.773, 0.919, 5.954], [1.591, 4.593, 1.323], [1.591, 4.593, 3.308], [3.182, 3.674, 3.969], [3.182, 3.674, 0.662], [1.591, 4.593, 6.616], [1.591, 4.593, 8.6], [3.182, 3.674, 9.262], [3.182, 3.674, 5.954]]}, "structure_after_relaxing": {"cell_A": [[6.364, 0.0, 0.0], [-3.182, 5.511, 0.0], [0.0, 0.0, 10.58]], "symbols": ["In", "N", "Ga", "N", "Ga", "N", "Ga", "N", "Ga", "N", "In", "N", "Ga", "N", "Ga", "N", "Ga", "N", "Ga", "N", "Ga", "N", "Ga", "N", "Ga", "N", "Ga", "N", "Ga", "N", "Ga", "N"], "positions_A": [[-0.0, 1.828, 1.326], [-0.0, 1.738, 3.425], [1.599, 0.904, 4.005], [1.693, 0.876, 0.579], [0.0, 1.809, 6.657], [0.0, 1.827, 8.619], [1.611, 0.916, 9.232], [1.597, 0.903, 5.971], [-1.595, 4.608, 1.275], [-1.681, 4.654, 3.225], [0.0, 3.714, 4.041], [0.0, 3.783, 0.592], [-1.615, 4.591, 6.662], [-1.61, 4.591, 8.602], [-0.0, 3.689, 9.224], [-0.0, 3.672, 6.148], [3.182, 1.829, 1.317], [3.182, 1.833, 3.306], [4.765, 0.904, 4.005], [4.671, 0.876, 0.579], [3.182, 1.84, 6.606], [3.182, 1.848, 8.557], [4.753, 0.916, 9.232], [4.767, 0.903, 5.971], [1.595, 4.608, 1.275], [1.681, 4.654, 3.225], [3.182, 3.686, 3.942], [3.182, 3.664, 0.644], [1.615, 4.591, 6.662], [1.61, 4.591, 8.602], [3.182, 3.664, 9.265], [3.182, 3.675, 5.924]]}}, "second_layer": {"material": "Al0.5Ga0.5N", "cell": "one special quasirandom structure of 32 atoms", "unstrained_a_by_Vegards_law_A": 3.142, "mean_strain_in_plane_percent": 1.27, "strain_along_growth_axis_percent": -0.5, "mean_tensile_stress_in_plane_GPa": 6.0, "mean_bond_lengths_A": {"Al–N": 1.906, "Ga–N": 1.957}, "band_gap_eV": {"HSE06": 4.12, "HSE06 with spin–orbit coupling": 4.121}, "HSE06_valleys_above_conduction_edge_eV": {"Γ": [0.0], "U": [1.61, 1.62, 1.62], "K": [2.23], "M": [2.25, 2.27, 2.3]}, "r2SCAN_splitting_of_top_two_valence_bands_by_strain_and_the_cells_low_symmetry_eV": 0.084, "structure_before_relaxing": {"cell_A": [[6.364, 0.0, 0.0], [-3.182, 5.511, 0.0], [0.0, 0.0, 10.075]], "symbols": ["Al", "N", "Al", "N", "Ga", "N", "Ga", "N", "Al", "N", "Al", "N", "Ga", "N", "Ga", "N", "Al", "N", "Ga", "N", "Al", "N", "Ga", "N", "Ga", "N", "Al", "N", "Ga", "N", "Al", "N"], "positions_A": [[0.0, 1.837, 1.259], [0.0, 1.837, 3.149], [1.591, 0.919, 3.778], [1.591, 0.919, 0.63], [0.0, 1.837, 6.297], [0.0, 1.837, 8.186], [1.591, 0.919, 8.816], [1.591, 0.919, 5.667], [-1.591, 4.593, 1.259], [-1.591, 4.593, 3.149], [0.0, 3.674, 3.778], [0.0, 3.674, 0.63], [-1.591, 4.593, 6.297], [-1.591, 4.593, 8.186], [0.0, 3.674, 8.816], [0.0, 3.674, 5.667], [3.182, 1.837, 1.259], [3.182, 1.837, 3.149], [4.773, 0.919, 3.778], [4.773, 0.919, 0.63], [3.182, 1.837, 6.297], [3.182, 1.837, 8.186], [4.773, 0.919, 8.816], [4.773, 0.919, 5.667], [1.591, 4.593, 1.259], [1.591, 4.593, 3.149], [3.182, 3.674, 3.778], [3.182, 3.674, 0.63], [1.591, 4.593, 6.297], [1.591, 4.593, 8.186], [3.182, 3.674, 8.816], [3.182, 3.674, 5.667]]}, "structure_after_relaxing": {"cell_A": [[6.364, 0.0, 0.0], [-3.182, 5.511, 0.0], [0.0, 0.0, 10.101]], "symbols": ["Al", "N", "Al", "N", "Ga", "N", "Ga", "N", "Al", "N", "Al", "N", "Ga", "N", "Ga", "N", "Al", "N", "Ga", "N", "Al", "N", "Ga", "N", "Ga", "N", "Al", "N", "Ga", "N", "Al", "N"], "positions_A": [[0.003, 1.836, 1.266], [0.034, 1.854, 3.161], [1.595, 0.919, 3.743], [1.593, 0.917, 0.713], [0.009, 1.838, 6.275], [0.005, 1.837, 8.224], [1.597, 0.92, 8.846], [1.63, 0.937, 5.647], [-1.597, 4.591, 1.264], [-1.597, 4.592, 3.171], [-0.006, 3.673, 3.743], [-0.037, 3.654, 0.701], [-1.593, 4.594, 6.276], [-1.627, 4.577, 8.237], [-0.005, 3.676, 8.846], [-0.002, 3.676, 5.636], [3.18, 1.844, 1.257], [3.146, 1.862, 3.148], [4.768, 0.926, 3.761], [4.771, 0.96, 0.695], [3.174, 1.842, 6.285], [3.175, 1.879, 8.19], [4.765, 0.925, 8.831], [4.736, 0.938, 5.715], [1.6, 4.587, 1.256], [1.596, 4.553, 3.208], [3.188, 3.669, 3.759], [3.223, 3.651, 0.635], [1.595, 4.584, 6.285], [1.625, 4.571, 8.251], [3.185, 3.668, 8.833], [3.185, 3.631, 5.653]]}}, "superlattice_before_relaxing": {"cell_A": [[6.364, 0.0, 0.0], [-3.182, 5.511, 0.0], [0.0, 0.0, 31.021]], "symbols": ["In", "N", "Ga", "N", "Ga", "N", "Ga", "N", "Ga", "N", "In", "N", "Ga", "N", "Ga", "N", "Ga", "N", "Ga", "N", "Ga", "N", "Ga", "N", "Ga", "N", "Ga", "N", "Ga", "N", "Ga", "N", "In", "N", "Ga", "N", "Ga", "N", "In", "N", "Ga", "N", "Ga", "N", "Ga", "N", "Ga", "N", "Al", "N", "Al", "N", "Ga", "N", "Ga", "N", "Al", "N", "Al", "N", "Ga", "N", "Ga", "N", "Al", "N", "Ga", "N", "Al", "N", "Ga", "N", "Ga", "N", "Al", "N", "Ga", "N", "Al", "N", "Al", "N", "Al", "N", "Al", "N", "Al", "N", "Al", "N", "Ga", "N", "Ga", "N", "Al", "N"], "positions_A": [[0.0, 1.828, 1.326], [0.0, 1.738, 3.425], [1.599, 0.904, 4.005], [1.693, 0.876, 0.579], [0.0, 1.809, 6.657], [0.0, 1.827, 8.619], [1.611, 0.916, 9.232], [1.597, 0.903, 5.971], [-1.595, 4.608, 1.275], [-1.681, 4.654, 3.225], [0.0, 3.714, 4.041], [0.0, 3.783, 0.592], [-1.615, 4.591, 6.662], [-1.61, 4.591, 8.602], [-0.0, 3.689, 9.224], [0.0, 3.672, 6.148], [3.182, 1.829, 1.317], [3.182, 1.833, 3.306], [4.765, 0.904, 4.005], [4.671, 0.876, 0.579], [3.182, 1.84, 6.606], [3.182, 1.848, 8.557], [4.753, 0.916, 9.232], [4.767, 0.903, 5.971], [1.595, 4.608, 1.275], [1.681, 4.654, 3.225], [3.182, 3.686, 3.942], [3.182, 3.664, 0.644], [1.615, 4.591, 6.662], [1.61, 4.591, 8.602], [3.182, 3.664, 9.265], [3.182, 3.675, 5.924], [0.0, 1.828, 11.906], [0.0, 1.738, 14.004], [1.599, 0.904, 14.584], [1.693, 0.876, 11.159], [-1.595, 4.608, 11.855], [-1.681, 4.654, 13.805], [0.0, 3.714, 14.621], [0.0, 3.783, 11.172], [3.182, 1.829, 11.897], [3.182, 1.833, 13.885], [4.765, 0.904, 14.584], [4.671, 0.876, 11.159], [1.595, 4.608, 11.855], [1.681, 4.654, 13.805], [3.182, 3.686, 14.522], [3.182, 3.664, 11.223], [0.003, 1.836, 17.135], [0.034, 1.854, 19.031], [1.595, 0.919, 19.613], [1.593, 0.917, 16.582], [0.009, 1.838, 22.144], [0.005, 1.837, 24.094], [1.597, 0.92, 24.715], [1.63, 0.937, 21.517], [-1.597, 4.591, 17.133], [-1.597, 4.592, 19.041], [-0.006, 3.673, 19.613], [-0.037, 3.654, 16.571], [-1.593, 4.594, 22.146], [-1.627, 4.577, 24.106], [-0.005, 3.676, 24.715], [-0.002, 3.676, 21.505], [3.18, 1.844, 17.127], [3.146, 1.862, 19.018], [4.768, 0.926, 19.631], [4.771, 0.96, 16.564], [3.174, 1.842, 22.154], [3.175, 1.879, 24.06], [4.765, 0.925, 24.701], [4.736, 0.938, 21.584], [1.6, 4.587, 17.126], [1.596, 4.553, 19.077], [3.188, 3.669, 19.628], [3.223, 3.651, 16.504], [1.595, 4.584, 22.154], [1.625, 4.571, 24.121], [3.185, 3.668, 24.703], [3.185, 3.631, 21.523], [0.003, 1.836, 27.236], [0.034, 1.854, 29.131], [1.595, 0.919, 29.714], [1.593, 0.917, 26.683], [-1.597, 4.591, 27.234], [-1.597, 4.592, 29.141], [-0.006, 3.673, 29.713], [-0.037, 3.654, 26.671], [3.18, 1.844, 27.228], [3.146, 1.862, 29.119], [4.768, 0.926, 29.732], [4.771, 0.96, 26.665], [1.6, 4.587, 27.227], [1.596, 4.553, 29.178], [3.188, 3.669, 29.729], [3.223, 3.651, 26.605]]}, "superlattice_after_relaxing": {"cell_A": [[6.364, 0.0, 0.0], [-3.182, 5.511, 0.0], [0.0, 0.0, 31.021]], "symbols": ["In", "N", "Ga", "N", "Ga", "N", "Ga", "N", "Ga", "N", "In", "N", "Ga", "N", "Ga", "N", "Ga", "N", "Ga", "N", "Ga", "N", "Ga", "N", "Ga", "N", "Ga", "N", "Ga", "N", "Ga", "N", "In", "N", "Ga", "N", "Ga", "N", "In", "N", "Ga", "N", "Ga", "N", "Ga", "N", "Ga", "N", "Al", "N", "Al", "N", "Ga", "N", "Ga", "N", "Al", "N", "Al", "N", "Ga", "N", "Ga", "N", "Al", "N", "Ga", "N", "Al", "N", "Ga", "N", "Ga", "N", "Al", "N", "Ga", "N", "Al", "N", "Al", "N", "Al", "N", "Al", "N", "Al", "N", "Al", "N", "Ga", "N", "Ga", "N", "Al", "N"], "positions_A": [[0.012, 1.835, 1.325], [0.001, 1.742, 3.426], [1.598, 0.907, 3.998], [1.693, 0.876, 0.556], [-0.001, 1.809, 6.641], [0.001, 1.826, 8.611], [1.613, 0.915, 9.212], [1.597, 0.903, 5.969], [-1.597, 4.614, 1.27], [-1.684, 4.658, 3.226], [-0.002, 3.717, 4.031], [-0.003, 3.788, 0.589], [-1.614, 4.59, 6.65], [-1.608, 4.589, 8.596], [0.003, 3.688, 9.209], [0.0, 3.672, 6.143], [3.173, 1.836, 1.313], [3.177, 1.837, 3.307], [4.763, 0.906, 3.989], [4.674, 0.881, 0.625], [3.183, 1.84, 6.593], [3.184, 1.847, 8.55], [4.754, 0.914, 9.215], [4.767, 0.903, 5.963], [1.598, 4.603, 1.276], [1.682, 4.652, 3.229], [3.182, 3.688, 3.934], [3.185, 3.668, 0.626], [1.616, 4.591, 6.647], [1.612, 4.59, 8.594], [3.183, 3.663, 9.251], [3.183, 3.674, 5.921], [0.004, 1.826, 11.881], [0.005, 1.738, 13.987], [1.603, 0.904, 14.566], [1.697, 0.875, 11.144], [-1.593, 4.609, 11.834], [-1.681, 4.658, 13.786], [-0.001, 3.715, 14.585], [0.004, 3.783, 11.164], [3.184, 1.828, 11.875], [3.183, 1.833, 13.869], [4.766, 0.91, 14.562], [4.673, 0.874, 11.149], [1.599, 4.608, 11.842], [1.687, 4.656, 13.801], [3.19, 3.685, 14.504], [3.184, 3.664, 11.215], [0.003, 1.814, 17.149], [0.032, 1.836, 19.039], [1.593, 0.917, 19.634], [1.598, 0.902, 16.552], [0.008, 1.837, 22.157], [0.003, 1.838, 24.098], [1.595, 0.92, 24.728], [1.631, 0.937, 21.526], [-1.607, 4.594, 17.171], [-1.61, 4.594, 19.063], [-0.01, 3.665, 19.613], [-0.039, 3.654, 16.702], [-1.593, 4.59, 22.156], [-1.627, 4.576, 24.108], [-0.007, 3.675, 24.728], [-0.004, 3.671, 21.503], [3.178, 1.835, 17.115], [3.142, 1.859, 19.009], [4.762, 0.924, 19.655], [4.767, 0.946, 16.538], [3.172, 1.839, 22.174], [3.174, 1.878, 24.068], [4.765, 0.925, 24.717], [4.732, 0.938, 21.597], [1.612, 4.59, 17.164], [1.602, 4.554, 19.1], [3.184, 3.662, 19.652], [3.224, 3.653, 16.495], [1.59, 4.58, 22.168], [1.622, 4.571, 24.126], [3.185, 3.668, 24.708], [3.183, 3.624, 21.535], [0.002, 1.841, 27.258], [0.034, 1.865, 29.153], [1.609, 0.917, 29.705], [1.59, 0.919, 26.689], [-1.601, 4.59, 27.24], [-1.602, 4.592, 29.134], [-0.008, 3.695, 29.73], [-0.038, 3.655, 26.676], [3.179, 1.851, 27.228], [3.145, 1.876, 29.107], [4.751, 0.926, 29.725], [4.773, 0.963, 26.674], [1.602, 4.586, 27.236], [1.6, 4.552, 29.175], [3.188, 3.672, 29.744], [3.222, 3.654, 26.599]]}, "run_times": ["r²SCAN+rVV10 relaxation of a strained layer in VASP, 2 runs (32 atoms): 1,066 to 1,691 s each on 16 vCPUs (Intel Xeon).", "r²SCAN and HSE06 levels of a strained layer in VASP, 2 runs (32 atoms): 1,725 to 4,458 s each on 16 vCPUs (AMD EPYC, Intel Xeon).", "r²SCAN levels of a strained layer, without and with spin–orbit coupling, in VASP, 2 runs (32 atoms): 636 to 1,042 s each on 16 vCPUs (AMD EPYC, Intel Xeon).", "r²SCAN relaxation of the superlattice in VASP, 2 runs (96 atoms): 1,361 to 2,587 s each on 60 vCPUs (AMD EPYC, Intel Xeon)."]}